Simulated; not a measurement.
{"material": "amorphous Si₀.₆Al₀.₄O₀.₄N₀.₉₃ on 4H-SiC", "family": "amorphous insulators on GaN and silicon carbide", "design": {"channel": "4H-SiC", "host": "Si", "guest": "Al", "share": 0.4, "nitrogen": 0.7}, "what": "one periodic stack of amorphous Si₀.₆Al₀.₄O₀.₄N₀.₉₃ and 4H-SiC(0001), with two interfaces", "formula": "Al22C120H24N58O24Si153", "method": "Quenched from the melt with the learned potential PET-MAD, and partly relaxed in r²SCAN with the channel's inner planes held. The barriers use this stack's line-up, HSE06 edges for the channel, and dielectric-dependent PBE0 edges for the vibrating glass. The channel is two mirrored halves, whose backs are capped with hydrogen and face each other across a gap.", "check_against_measurements": {"summary": "Barriers for holes were compared with 18 photoemission values from three groups, mostly of simple oxides on GaN. A change of insulator within one group's values was 0.63 eV off, against 1.03 eV for predicting no change, but among the metal oxides alone it was hardly better than predicting no change. Barriers for electrons failed the same check (1.6 eV off, no better than no change), and oxynitrides, the interface's own dipole and the other properties are unchecked.", "properties": {"barrier for holes": {"bar": "missed, with an error in a change of 0.63 eV, where 0.5 was allowed and predicting no change gives 1.03", "least_change_taken_as_resolved": "0.65 eV"}}, "failed": {"barrier for electrons": "an error in a change of 1.63 eV, against a bar of 0.50 and 1.60 for predicting no change"}}, "known_limit": "Against 12 measured cases on GaN and SiC, ten of this method's conduction edges were within about 0.8 eV, as often high as low. MgO's was about 3 eV too low, and that of an oxide of Al and Ti 1.5 eV too high. So a change in the barrier for electrons between insulators was no better than predicting none.", "caveats": ["By our own rule, a cell is partly crystallised if its cations' strongest Bragg peak is over half a perfect crystal's. Glassy ones have 0.15 to 0.4 of it, and some lie between.", "The hybrid's gaps of these glasses can miss those of real films by about 2 eV either way. Silica's is 9.9 eV against a measured 8.9 (Afanas'ev and Stesmans, 2000), and MgO's barriers on GaN are 2.3 eV for holes and 0.1 for electrons, against a measured 1.2 and 2.8 (Supardan and colleagues, 2019)."], "quench_ps": 13.8, "partly_crystallised": false, "strongest_bragg_peak_of_the_cations": 0.184, "barriers_ev": {"electrons": 1.394, "holes": 0.528}, "r2scan_gap_at_one_k_point_ev": 1.145, "largest_force_left_ev_angstrom": 0.071, "structure_from_learned_potential": {"lattice_angstrom": [[9.228, 5.328, 0.0], [-9.228, 5.328, 0.0], [0.0, 0.0, 46.5]], "sites_fractional": [["Si", 0.9945, 0.4961, 0.5897], ["Si", 0.1693, 0.8412, 0.5898], ["Si", 0.9962, 0.9987, 0.5907], ["Si", 0.1636, 0.3393, 0.5918], ["Si", 0.3356, 0.6703, 0.5906], ["Si", 0.334, 0.1729, 0.5854], ["Si", 0.4994, 0.4976, 0.5897], ["Si", 0.6664, 0.8351, 0.5897], ["Si", 0.4999, 0.0055, 0.5869], ["Si", 0.6647, 0.3352, 0.589], ["Si", 0.8391, 0.6707, 0.591], ["Si", 0.8282, 0.1642, 0.5889], ["C", 0.1649, 0.6676, 0.5781], ["C", 0.3338, 0.0031, 0.5741], ["C", 0.1636, 0.1703, 0.577], ["C", 0.3337, 0.5028, 0.5761], ["C", 0.4997, 0.8371, 0.5763], ["C", 0.5026, 0.3368, 0.5744], ["C", 0.6679, 0.6676, 0.5775], ["C", 0.8323, 0.0009, 0.5753], ["C", 0.6661, 0.1703, 0.5751], ["C", 0.8318, 0.5008, 0.576], ["C", 0.0017, 0.8362, 0.5759], ["C", 0.9968, 0.3324, 0.5764], ["Si", 0.166, 0.6664, 0.536], ["Si", 0.333, 0.9999, 0.5342], ["Si", 0.1652, 0.1675, 0.5356], ["Si", 0.3332, 0.5004, 0.5357], ["Si", 0.4999, 0.8336, 0.5352], ["Si", 0.5011, 0.3346, 0.5343], ["Si", 0.6672, 0.667, 0.536], ["Si", 0.8335, 0.0, 0.5352], ["Si", 0.6668, 0.1675, 0.5346], ["Si", 0.833, 0.5002, 0.5353], ["Si", 0.9999, 0.8337, 0.5355], ["Si", 0.9999, 0.3331, 0.5355], ["C", 0.1667, 0.5, 0.5218], ["C", 0.3333, 0.8333, 0.5218], ["C", 0.1667, 1.0, 0.5218], ["C", 0.3333, 0.3333, 0.5218], ["C", 0.5, 0.6667, 0.5218], ["C", 0.5, 0.1667, 0.5218], ["C", 0.6667, 0.5, 0.5218], ["C", 0.8333, 0.8333, 0.5218], ["C", 0.6667, 1.0, 0.5218], ["C", 0.8333, 0.3333, 0.5218], ["C", 0.0, 0.6667, 0.5218], ["C", 0.0, 0.1667, 0.5218], ["Si", 0.1667, 0.5, 0.481], ["Si", 0.3333, 0.8333, 0.481], ["Si", 0.1667, 1.0, 0.481], ["Si", 0.3333, 0.3333, 0.481], ["Si", 0.5, 0.6667, 0.481], ["Si", 0.5, 0.1667, 0.481], ["Si", 0.6667, 0.5, 0.481], ["Si", 0.8333, 0.8333, 0.481], ["Si", 0.6667, 1.0, 0.481], ["Si", 0.8333, 0.3333, 0.481], ["Si", 0.0, 0.6667, 0.481], ["Si", 0.0, 0.1667, 0.481], ["C", 0.1667, 0.6667, 0.4675], ["C", 0.3333, 0.0, 0.4675], ["C", 0.1667, 0.1667, 0.4675], ["C", 0.3333, 0.5, 0.4675], ["C", 0.5, 0.8333, 0.4675], ["C", 0.5, 0.3333, 0.4675], ["C", 0.6667, 0.6667, 0.4675], ["C", 0.8333, 0.0, 0.4675], ["C", 0.6667, 0.1667, 0.4675], ["C", 0.8333, 0.5, 0.4675], ["C", 0.0, 0.8333, 0.4675], ["C", 0.0, 0.3333, 0.4675], ["Si", 0.1667, 0.6667, 0.4269], ["Si", 0.3333, 0.0, 0.4269], ["Si", 0.1667, 0.1667, 0.4269], ["Si", 0.3333, 0.5, 0.4269], ["Si", 0.5, 0.8333, 0.4269], ["Si", 0.5, 0.3333, 0.4269], ["Si", 0.6667, 0.6667, 0.4269], ["Si", 0.8333, 0.0, 0.4269], ["Si", 0.6667, 0.1667, 0.4269], ["Si", 0.8333, 0.5, 0.4269], ["Si", 0.0, 0.8333, 0.4269], ["Si", 0.0, 0.3333, 0.4269], ["C", 1.0, 0.5, 0.4135], ["C", 0.1667, 0.8333, 0.4135], ["C", 0.0, 0.0, 0.4135], ["C", 0.1667, 0.3333, 0.4135], ["C", 0.3333, 0.6667, 0.4135], ["C", 0.3333, 0.1667, 0.4135], ["C", 0.5, 0.5, 0.4135], ["C", 0.6667, 0.8333, 0.4135], ["C", 0.5, 1.0, 0.4135], ["C", 0.6667, 0.3333, 0.4135], ["C", 0.8333, 0.6667, 0.4135], ["C", 0.8333, 0.1667, 0.4135], ["Si", 1.0, 0.5, 0.3728], ["Si", 0.1667, 0.8333, 0.3728], ["Si", 0.0, 0.0, 0.3728], ["Si", 0.1667, 0.3333, 0.3728], ["Si", 0.3333, 0.6667, 0.3728], ["Si", 0.3333, 0.1667, 0.3728], ["Si", 0.5, 0.5, 0.3728], ["Si", 0.6667, 0.8333, 0.3728], ["Si", 0.5, 1.0, 0.3728], ["Si", 0.6667, 0.3333, 0.3728], ["Si", 0.8333, 0.6667, 0.3728], ["Si", 0.8333, 0.1667, 0.3728], ["C", 0.1667, 0.6667, 0.3592], ["C", 0.3333, 0.0, 0.3592], ["C", 0.1667, 0.1667, 0.3592], ["C", 0.3333, 0.5, 0.3592], ["C", 0.5, 0.8333, 0.3592], ["C", 0.5, 0.3333, 0.3592], ["C", 0.6667, 0.6667, 0.3592], ["C", 0.8333, 0.0, 0.3592], ["C", 0.6667, 0.1667, 0.3592], ["C", 0.8333, 0.5, 0.3592], ["C", 0.0, 0.8333, 0.3592], ["C", 0.0, 0.3333, 0.3592], ["H", 0.1667, 0.6667, 0.3362], ["H", 0.3333, 0.0, 0.3362], ["H", 0.1667, 0.1667, 0.3362], ["H", 0.3333, 0.5, 0.3362], ["H", 0.5, 0.8333, 0.3362], ["H", 0.5, 0.3333, 0.3362], ["H", 0.6667, 0.6667, 0.3362], ["H", 0.8333, 0.0, 0.3362], ["H", 0.6667, 0.1667, 0.3362], ["H", 0.8333, 0.5, 0.3362], ["H", 0.0, 0.8333, 0.3362], ["H", 0.0, 0.3333, 0.3362], ["Si", 0.008, 0.5045, 0.0004], ["Si", 0.1801, 0.8424, 0.9956], ["Si", 0.0048, 0.0034, 0.0009], ["Si", 0.1643, 0.3361, 0.0007], ["Si", 0.3425, 0.6717, 0.9985], ["Si", 0.3342, 0.1732, 0.0012], ["Si", 0.5027, 0.5005, 0.0074], ["Si", 0.6676, 0.8329, 0.9979], ["Si", 0.4984, 0.0074, 0.9997], ["Si", 0.6707, 0.331, 0.9968], ["Si", 0.8392, 0.6682, 0.9986], ["Si", 0.8301, 0.1639, 0.0019], ["C", 0.176, 0.6735, 0.012], ["C", 0.3341, 0.005, 0.014], ["C", 0.1676, 0.1716, 0.0144], ["C", 0.3358, 0.5029, 0.0136], ["C", 0.5044, 0.8396, 0.012], ["C", 0.5077, 0.3358, 0.0135], ["C", 0.6707, 0.6684, 0.0134], ["C", 0.8342, 0.9974, 0.0131], ["C", 0.6662, 0.1688, 0.0142], ["C", 0.8355, 0.4996, 0.0116], ["C", 0.0066, 0.835, 0.0123], ["C", 0.9987, 0.3341, 0.0145], ["Si", 0.1689, 0.6692, 0.0533], ["Si", 0.3324, 0.9997, 0.054], ["Si", 0.1663, 0.1669, 0.0545], ["Si", 0.3331, 0.5007, 0.0549], ["Si", 0.5007, 0.8351, 0.0534], ["Si", 0.5022, 0.333, 0.0548], ["Si", 0.6681, 0.6677, 0.0547], ["Si", 0.833, 0.999, 0.054], ["Si", 0.6662, 0.1674, 0.0542], ["Si", 0.8334, 0.4993, 0.0532], ["Si", 0.0022, 0.8334, 0.0533], ["Si", 0.9995, 0.3333, 0.0545], ["C", 0.1667, 0.5, 0.0676], ["C", 0.3333, 0.8333, 0.0676], ["C", 0.1667, 1.0, 0.0676], ["C", 0.3333, 0.3333, 0.0676], ["C", 0.5, 0.6667, 0.0676], ["C", 0.5, 0.1667, 0.0676], ["C", 0.6667, 0.5, 0.0676], ["C", 0.8333, 0.8333, 0.0676], ["C", 0.6667, 1.0, 0.0676], ["C", 0.8333, 0.3333, 0.0676], ["C", 0.0, 0.6667, 0.0676], ["C", 0.0, 0.1667, 0.0676], ["Si", 0.1667, 0.5, 0.1083], ["Si", 0.3333, 0.8333, 0.1083], ["Si", 0.1667, 1.0, 0.1083], ["Si", 0.3333, 0.3333, 0.1083], ["Si", 0.5, 0.6667, 0.1083], ["Si", 0.5, 0.1667, 0.1083], ["Si", 0.6667, 0.5, 0.1083], ["Si", 0.8333, 0.8333, 0.1083], ["Si", 0.6667, 1.0, 0.1083], ["Si", 0.8333, 0.3333, 0.1083], ["Si", 0.0, 0.6667, 0.1083], ["Si", 0.0, 0.1667, 0.1083], ["C", 0.1667, 0.6667, 0.1219], ["C", 0.3333, 0.0, 0.1219], ["C", 0.1667, 0.1667, 0.1219], ["C", 0.3333, 0.5, 0.1219], ["C", 0.5, 0.8333, 0.1219], ["C", 0.5, 0.3333, 0.1219], ["C", 0.6667, 0.6667, 0.1219], ["C", 0.8333, 0.0, 0.1219], ["C", 0.6667, 0.1667, 0.1219], ["C", 0.8333, 0.5, 0.1219], ["C", 0.0, 0.8333, 0.1219], ["C", 0.0, 0.3333, 0.1219], ["Si", 0.1667, 0.6667, 0.1625], ["Si", 0.3333, 0.0, 0.1625], ["Si", 0.1667, 0.1667, 0.1625], ["Si", 0.3333, 0.5, 0.1625], ["Si", 0.5, 0.8333, 0.1625], ["Si", 0.5, 0.3333, 0.1625], ["Si", 0.6667, 0.6667, 0.1625], ["Si", 0.8333, 0.0, 0.1625], ["Si", 0.6667, 0.1667, 0.1625], ["Si", 0.8333, 0.5, 0.1625], ["Si", 0.0, 0.8333, 0.1625], ["Si", 0.0, 0.3333, 0.1625], ["C", 1.0, 0.5, 0.1759], ["C", 0.1667, 0.8333, 0.1759], ["C", 0.0, 0.0, 0.1759], ["C", 0.1667, 0.3333, 0.1759], ["C", 0.3333, 0.6667, 0.1759], ["C", 0.3333, 0.1667, 0.1759], ["C", 0.5, 0.5, 0.1759], ["C", 0.6667, 0.8333, 0.1759], ["C", 0.5, 1.0, 0.1759], ["C", 0.6667, 0.3333, 0.1759], ["C", 0.8333, 0.6667, 0.1759], ["C", 0.8333, 0.1667, 0.1759], ["Si", 1.0, 0.5, 0.2166], ["Si", 0.1667, 0.8333, 0.2166], ["Si", 0.0, 0.0, 0.2166], ["Si", 0.1667, 0.3333, 0.2166], ["Si", 0.3333, 0.6667, 0.2166], ["Si", 0.3333, 0.1667, 0.2166], ["Si", 0.5, 0.5, 0.2166], ["Si", 0.6667, 0.8333, 0.2166], ["Si", 0.5, 1.0, 0.2166], ["Si", 0.6667, 0.3333, 0.2166], ["Si", 0.8333, 0.6667, 0.2166], ["Si", 0.8333, 0.1667, 0.2166], ["C", 0.1667, 0.6667, 0.2302], ["C", 0.3333, 0.0, 0.2302], ["C", 0.1667, 0.1667, 0.2302], ["C", 0.3333, 0.5, 0.2302], ["C", 0.5, 0.8333, 0.2302], ["C", 0.5, 0.3333, 0.2302], ["C", 0.6667, 0.6667, 0.2302], ["C", 0.8333, 0.0, 0.2302], ["C", 0.6667, 0.1667, 0.2302], ["C", 0.8333, 0.5, 0.2302], ["C", 0.0, 0.8333, 0.2302], ["C", 0.0, 0.3333, 0.2302], ["H", 0.1667, 0.6667, 0.2532], ["H", 0.3333, 0.0, 0.2532], ["H", 0.1667, 0.1667, 0.2532], ["H", 0.3333, 0.5, 0.2532], ["H", 0.5, 0.8333, 0.2532], ["H", 0.5, 0.3333, 0.2532], ["H", 0.6667, 0.6667, 0.2532], ["H", 0.8333, 0.0, 0.2532], ["H", 0.6667, 0.1667, 0.2532], ["H", 0.8333, 0.5, 0.2532], ["H", 0.0, 0.8333, 0.2532], ["H", 0.0, 0.3333, 0.2532], ["Si", 0.321, 0.6933, 0.6616], ["Si", 0.6282, 0.9834, 0.8989], ["Al", 0.982, 0.1989, 0.8995], ["N", 0.0721, 0.6374, 0.7867], ["Si", 0.7958, 0.7375, 0.8462], ["N", 0.4508, 0.6394, 0.7265], ["N", 0.6405, 0.1421, 0.6766], ["N", 0.7995, 0.1397, 0.6259], ["N", 0.522, 0.1638, 0.8215], ["Si", 0.9544, 0.3507, 0.8391], ["N", 0.6013, 0.7391, 0.7733], ["Si", 0.7656, 0.2307, 0.9429], ["Si", 0.0918, 0.0418, 0.783], ["O", 0.4402, 0.2102, 0.7731], ["N", 0.1848, 0.5369, 0.9153], ["N", 0.1707, 0.2207, 0.7707], ["N", 0.0856, 0.935, 0.7526], ["N", 0.2173, 0.7997, 0.8916], ["Si", 0.2101, 0.0384, 0.6901], ["N", 0.3247, 0.0928, 0.7224], ["O", 0.3444, 0.5145, 0.7907], ["Al", 0.0068, 0.8421, 0.9501], ["Si", 0.9765, 0.4934, 0.7607], ["Al", 0.8167, 0.0413, 0.8476], ["N", 0.3672, 0.0992, 0.9159], ["Al", 0.6203, 0.3659, 0.7584], ["N", 0.8652, 0.6632, 0.6275], ["Si", 0.6271, 0.7979, 0.7384], ["N", 0.492, 0.8311, 0.9144], ["N", 0.4765, 0.4686, 0.6262], ["Si", 0.0999, 0.4331, 0.9444], ["Si", 0.5021, 0.7278, 0.9404], ["Si", 0.9332, 0.9517, 0.7433], ["N", 0.1588, 0.3383, 0.9645], ["O", 0.7859, 0.8212, 0.7288], ["O", 0.003, 0.086, 0.8478], ["O", 0.3632, 0.665, 0.9634], ["O", 0.8073, 0.0363, 0.8898], ["N", 0.5473, 0.6097, 0.9197], ["N", 0.0897, 0.8591, 0.6838], ["N", 0.3507, 0.752, 0.8199], ["N", 0.3187, 0.9319, 0.7788], ["O", 0.8061, 0.6848, 0.8115], ["N", 0.6816, 0.582, 0.8658], ["N", 0.3431, 0.1977, 0.9652], ["Si", 0.2468, 0.7665, 0.7949], ["Al", 0.467, 0.3236, 0.6503], ["N", 0.1695, 0.3717, 0.6283], ["N", 0.8417, 0.4972, 0.6757], ["Al", 0.5176, 0.8141, 0.8442], ["N", 0.2528, 0.3475, 0.7216], ["N", 0.7163, 0.8434, 0.8359], ["Al", 0.3012, 0.5648, 0.8297], ["O", 0.4751, 0.403, 0.6855], ["Si", 0.8288, 0.5004, 0.6411], ["Si", 0.976, 0.1287, 0.6887], ["Si", 0.2452, 0.9326, 0.7443], ["N", 0.5865, 0.9238, 0.7273], ["Al", 0.0603, 0.4227, 0.6549], ["Si", 0.4097, 0.7971, 0.7165], ["O", 0.3543, 0.1765, 0.6206], ["Si", 0.1044, 0.013, 0.8457], ["N", 0.8145, 0.9928, 0.675], ["Al", 0.1547, 0.369, 0.7899], ["O", 0.0235, 0.0131, 0.965], ["O", 0.9972, 0.2859, 0.6804], ["O", 0.9827, 0.3333, 0.8734], ["N", 0.3574, 0.6645, 0.6269], ["Al", 0.554, 0.1412, 0.8586], ["Al", 0.0139, 0.8396, 0.646], ["Si", 0.2918, 0.1957, 0.8953], ["Si", 0.0959, 0.2726, 0.7404], ["N", 0.918, 0.5734, 0.8896], ["N", 0.852, 0.4518, 0.8365], ["Al", 0.8945, 0.5785, 0.8055], ["N", 0.968, 0.9772, 0.6271], ["N", 0.6533, 0.8014, 0.9617], ["Si", 0.6702, 0.1716, 0.6419], ["Al", 0.701, 0.6772, 0.9436], ["N", 0.1911, 0.8791, 0.6263], ["Al", 0.7201, 0.2763, 0.8111], ["N", 0.5706, 0.9824, 0.8647], ["O", 0.6739, 0.8506, 0.6248], ["O", 0.8036, 0.1451, 0.9675], ["N", 0.6522, 0.3136, 0.7229], ["N", 0.9676, 0.1101, 0.7258], ["Si", 0.4679, 0.5699, 0.7642], ["Al", 0.6426, 0.9791, 0.6887], ["Si", 0.2267, 0.9097, 0.921], ["O", 0.2469, 0.0939, 0.8663], ["Si", 0.0363, 0.7595, 0.8862], ["Si", 0.3437, 0.4999, 0.6364], ["N", 0.05, 0.8749, 0.913], ["Al", 0.3396, 0.2649, 0.7467], ["N", 0.8451, 0.6789, 0.9622], ["N", 0.9535, 0.5498, 0.7277], ["N", 0.9828, 0.8245, 0.8553], ["N", 0.2538, 0.794, 0.7265], ["N", 0.817, 0.1902, 0.827], ["N", 0.9078, 0.9713, 0.7804], ["Si", 0.3758, 0.0904, 0.7996], ["Al", 0.0885, 0.6911, 0.6996], ["Si", 0.3911, 0.4761, 0.7029], ["N", 0.1465, 0.1948, 0.9107], ["N", 0.6685, 0.3319, 0.6285], ["N", 0.1492, 0.6069, 0.6717], ["O", 0.4783, 0.0236, 0.965], ["N", 0.6538, 0.2957, 0.9584], ["N", 0.7934, 0.4169, 0.7795], ["Al", 0.3172, 0.6987, 0.8959], ["O", 0.655, 0.12, 0.9189], ["Al", 0.174, 0.1875, 0.9493], ["O", 0.1252, 0.1246, 0.6802], ["Si", 0.8208, 0.9887, 0.639], ["Si", 0.5108, 0.5433, 0.8841], ["Al", 0.7553, 0.8184, 0.7968], ["Si", 0.7683, 0.4733, 0.8682], ["Si", 0.4642, 0.1583, 0.9487], ["N", 0.5092, 0.4487, 0.7524], ["O", 0.4977, 0.0355, 0.6241], ["O", 0.9608, 0.4678, 0.6258], ["N", 0.4211, 0.6256, 0.8643], ["Si", 0.3408, 0.0293, 0.6372], ["O", 0.355, 0.5404, 0.6718], ["N", 0.1835, 0.8573, 0.9587], ["N", 0.9329, 0.3144, 0.9261], ["Si", 0.8065, 0.4376, 0.7083], ["N", 0.0499, 0.3825, 0.7594], ["O", 0.4149, 0.364, 0.8858], ["O", 0.0286, 0.505, 0.966], ["Al", 0.5124, 0.1721, 0.7], ["N", 0.4472, 0.8298, 0.6803], ["O", 0.6547, 0.3066, 0.8769], ["N", 0.194, 0.045, 0.8122], ["N", 0.3737, 0.1199, 0.6688], ["Al", 0.0046, 0.4691, 0.8992], ["N", 0.1192, 0.4188, 0.8245]]}, "structure_after_r2scan": {"lattice_angstrom": [[9.228, 5.328, 0.0], [-9.228, 5.328, 0.0], [0.0, 0.0, 46.5]], "sites_fractional": [["Si", 0.9929, 0.4931, 0.5896], ["Si", 0.1669, 0.8378, 0.5897], ["Si", 0.9937, 0.9947, 0.5908], ["Si", 0.1614, 0.3357, 0.5917], ["Si", 0.3337, 0.667, 0.5908], ["Si", 0.3318, 0.1696, 0.5854], ["Si", 0.4968, 0.4942, 0.5897], ["Si", 0.664, 0.8315, 0.5895], ["Si", 0.4977, 0.0022, 0.5868], ["Si", 0.6622, 0.331, 0.5888], ["Si", 0.8368, 0.6669, 0.591], ["Si", 0.8261, 0.1605, 0.589], ["C", 0.1633, 0.6648, 0.5782], ["C", 0.3321, 0.0005, 0.5741], ["C", 0.1617, 0.167, 0.577], ["C", 0.3317, 0.4999, 0.576], ["C", 0.4977, 0.8343, 0.5764], ["C", 0.5005, 0.3337, 0.5744], ["C", 0.6658, 0.6645, 0.5774], ["C", 0.8304, 0.9979, 0.5752], ["C", 0.6642, 0.167, 0.5751], ["C", 0.8298, 0.4975, 0.576], ["C", 0.9994, 0.8329, 0.5758], ["C", 0.9947, 0.3294, 0.5764], ["Si", 0.1656, 0.6658, 0.5361], ["Si", 0.3328, 0.9995, 0.5342], ["Si", 0.1648, 0.1668, 0.5357], ["Si", 0.3329, 0.4999, 0.5357], ["Si", 0.4996, 0.8332, 0.5353], ["Si", 0.5009, 0.3342, 0.5344], ["Si", 0.6668, 0.6663, 0.536], ["Si", 0.8333, 0.9996, 0.5352], ["Si", 0.6665, 0.1671, 0.5347], ["Si", 0.8326, 0.4996, 0.5353], ["Si", 0.9996, 0.8331, 0.5355], ["Si", 0.9994, 0.3324, 0.5356], ["C", 0.1667, 0.5, 0.5218], ["C", 0.3333, 0.8333, 0.5218], ["C", 0.1667, 1.0, 0.5218], ["C", 0.3333, 0.3333, 0.5218], ["C", 0.5, 0.6667, 0.5218], ["C", 0.5, 0.1667, 0.5218], ["C", 0.6667, 0.5, 0.5218], ["C", 0.8333, 0.8333, 0.5218], ["C", 0.6667, 1.0, 0.5218], ["C", 0.8333, 0.3333, 0.5218], ["C", 0.0, 0.6667, 0.5218], ["C", 0.0, 0.1667, 0.5218], ["Si", 0.1667, 0.5, 0.481], ["Si", 0.3333, 0.8333, 0.481], ["Si", 0.1667, 1.0, 0.481], ["Si", 0.3333, 0.3333, 0.481], ["Si", 0.5, 0.6667, 0.481], ["Si", 0.5, 0.1667, 0.481], ["Si", 0.6667, 0.5, 0.481], ["Si", 0.8333, 0.8333, 0.481], ["Si", 0.6667, 1.0, 0.481], ["Si", 0.8333, 0.3333, 0.481], ["Si", 0.0, 0.6667, 0.481], ["Si", 0.0, 0.1667, 0.481], ["C", 0.1667, 0.6667, 0.4675], ["C", 0.3333, 0.0, 0.4675], ["C", 0.1667, 0.1667, 0.4675], ["C", 0.3333, 0.5, 0.4675], ["C", 0.5, 0.8333, 0.4675], ["C", 0.5, 0.3333, 0.4675], ["C", 0.6667, 0.6667, 0.4675], ["C", 0.8333, 0.0, 0.4675], ["C", 0.6667, 0.1667, 0.4675], ["C", 0.8333, 0.5, 0.4675], ["C", 0.0, 0.8333, 0.4675], ["C", 0.0, 0.3333, 0.4675], ["Si", 0.1667, 0.6667, 0.4269], ["Si", 0.3333, 0.0, 0.4269], ["Si", 0.1667, 0.1667, 0.4269], ["Si", 0.3333, 0.5, 0.4269], ["Si", 0.5, 0.8333, 0.4269], ["Si", 0.5, 0.3333, 0.4269], ["Si", 0.6667, 0.6667, 0.4269], ["Si", 0.8333, 0.0, 0.4269], ["Si", 0.6667, 0.1667, 0.4269], ["Si", 0.8333, 0.5, 0.4269], ["Si", 0.0, 0.8333, 0.4269], ["Si", 0.0, 0.3333, 0.4269], ["C", 1.0, 0.5, 0.4135], ["C", 0.1667, 0.8333, 0.4135], ["C", 0.0, 0.0, 0.4135], ["C", 0.1667, 0.3333, 0.4135], ["C", 0.3333, 0.6667, 0.4135], ["C", 0.3333, 0.1667, 0.4135], ["C", 0.5, 0.5, 0.4135], ["C", 0.6667, 0.8333, 0.4135], ["C", 0.5, 1.0, 0.4135], ["C", 0.6667, 0.3333, 0.4135], ["C", 0.8333, 0.6667, 0.4135], ["C", 0.8333, 0.1667, 0.4135], ["Si", 1.0, 0.5, 0.3728], ["Si", 0.1667, 0.8333, 0.3728], ["Si", 0.0, 0.0, 0.3728], ["Si", 0.1667, 0.3333, 0.3728], ["Si", 0.3333, 0.6667, 0.3728], ["Si", 0.3333, 0.1667, 0.3728], ["Si", 0.5, 0.5, 0.3728], ["Si", 0.6667, 0.8333, 0.3728], ["Si", 0.5, 1.0, 0.3728], ["Si", 0.6667, 0.3333, 0.3728], ["Si", 0.8333, 0.6667, 0.3728], ["Si", 0.8333, 0.1667, 0.3728], ["C", 0.1667, 0.6667, 0.3592], ["C", 0.3333, 0.0, 0.3592], ["C", 0.1667, 0.1667, 0.3592], ["C", 0.3333, 0.5, 0.3592], ["C", 0.5, 0.8333, 0.3592], ["C", 0.5, 0.3333, 0.3592], ["C", 0.6667, 0.6667, 0.3592], ["C", 0.8333, 0.0, 0.3592], ["C", 0.6667, 0.1667, 0.3592], ["C", 0.8333, 0.5, 0.3592], ["C", 0.0, 0.8333, 0.3592], ["C", 0.0, 0.3333, 0.3592], ["H", 0.1667, 0.6667, 0.3362], ["H", 0.3333, 0.0, 0.3362], ["H", 0.1667, 0.1667, 0.3362], ["H", 0.3333, 0.5, 0.3362], ["H", 0.5, 0.8333, 0.3362], ["H", 0.5, 0.3333, 0.3362], ["H", 0.6667, 0.6667, 0.3362], ["H", 0.8333, 0.0, 0.3362], ["H", 0.6667, 0.1667, 0.3362], ["H", 0.8333, 0.5, 0.3362], ["H", 0.0, 0.8333, 0.3362], ["H", 0.0, 0.3333, 0.3362], ["Si", 0.0063, 0.5015, 0.0004], ["Si", 0.1775, 0.8392, 0.9958], ["Si", 0.0032, 0.0012, 0.0009], ["Si", 0.1622, 0.3328, 0.0007], ["Si", 0.3402, 0.6685, 0.9986], ["Si", 0.3327, 0.1709, 0.0013], ["Si", 0.501, 0.4984, 0.0076], ["Si", 0.6652, 0.8294, 0.9978], ["Si", 0.4964, 0.0042, 0.9997], ["Si", 0.6689, 0.3278, 0.9967], ["Si", 0.8372, 0.6653, 0.9988], ["Si", 0.8284, 0.1612, 0.0017], ["C", 0.1739, 0.6705, 0.0121], ["C", 0.3326, 0.0026, 0.0141], ["C", 0.1661, 0.1688, 0.0145], ["C", 0.3339, 0.5, 0.0138], ["C", 0.5025, 0.8369, 0.012], ["C", 0.5064, 0.3341, 0.0136], ["C", 0.6693, 0.6662, 0.0137], ["C", 0.8329, 0.9953, 0.0129], ["C", 0.6648, 0.166, 0.0142], ["C", 0.8344, 0.4972, 0.0116], ["C", 0.0046, 0.8329, 0.0124], ["C", 0.9968, 0.3314, 0.0145], ["Si", 0.1687, 0.6688, 0.0532], ["Si", 0.332, 0.9993, 0.0539], ["Si", 0.1659, 0.1663, 0.0545], ["Si", 0.3327, 0.5001, 0.0549], ["Si", 0.5004, 0.8348, 0.0533], ["Si", 0.5022, 0.333, 0.0548], ["Si", 0.6678, 0.6671, 0.0547], ["Si", 0.8327, 0.9986, 0.0538], ["Si", 0.6661, 0.1671, 0.0541], ["Si", 0.8331, 0.4985, 0.0532], ["Si", 0.0019, 0.833, 0.0533], ["Si", 0.9989, 0.3326, 0.0544], ["C", 0.1667, 0.5, 0.0676], ["C", 0.3333, 0.8333, 0.0676], ["C", 0.1667, 1.0, 0.0676], ["C", 0.3333, 0.3333, 0.0676], ["C", 0.5, 0.6667, 0.0676], ["C", 0.5, 0.1667, 0.0676], ["C", 0.6667, 0.5, 0.0676], ["C", 0.8333, 0.8333, 0.0676], ["C", 0.6667, 1.0, 0.0676], ["C", 0.8333, 0.3333, 0.0676], ["C", 0.0, 0.6667, 0.0676], ["C", 0.0, 0.1667, 0.0676], ["Si", 0.1667, 0.5, 0.1083], ["Si", 0.3333, 0.8333, 0.1083], ["Si", 0.1667, 1.0, 0.1083], ["Si", 0.3333, 0.3333, 0.1083], ["Si", 0.5, 0.6667, 0.1083], ["Si", 0.5, 0.1667, 0.1083], ["Si", 0.6667, 0.5, 0.1083], ["Si", 0.8333, 0.8333, 0.1083], ["Si", 0.6667, 1.0, 0.1083], ["Si", 0.8333, 0.3333, 0.1083], ["Si", 0.0, 0.6667, 0.1083], ["Si", 0.0, 0.1667, 0.1083], ["C", 0.1667, 0.6667, 0.1219], ["C", 0.3333, 0.0, 0.1219], ["C", 0.1667, 0.1667, 0.1219], ["C", 0.3333, 0.5, 0.1219], ["C", 0.5, 0.8333, 0.1219], ["C", 0.5, 0.3333, 0.1219], ["C", 0.6667, 0.6667, 0.1219], ["C", 0.8333, 0.0, 0.1219], ["C", 0.6667, 0.1667, 0.1219], ["C", 0.8333, 0.5, 0.1219], ["C", 0.0, 0.8333, 0.1219], ["C", 0.0, 0.3333, 0.1219], ["Si", 0.1667, 0.6667, 0.1625], ["Si", 0.3333, 0.0, 0.1625], ["Si", 0.1667, 0.1667, 0.1625], ["Si", 0.3333, 0.5, 0.1625], ["Si", 0.5, 0.8333, 0.1625], ["Si", 0.5, 0.3333, 0.1625], ["Si", 0.6667, 0.6667, 0.1625], ["Si", 0.8333, 0.0, 0.1625], ["Si", 0.6667, 0.1667, 0.1625], ["Si", 0.8333, 0.5, 0.1625], ["Si", 0.0, 0.8333, 0.1625], ["Si", 0.0, 0.3333, 0.1625], ["C", 1.0, 0.5, 0.1759], ["C", 0.1667, 0.8333, 0.1759], ["C", 0.0, 0.0, 0.1759], ["C", 0.1667, 0.3333, 0.1759], ["C", 0.3333, 0.6667, 0.1759], ["C", 0.3333, 0.1667, 0.1759], ["C", 0.5, 0.5, 0.1759], ["C", 0.6667, 0.8333, 0.1759], ["C", 0.5, 1.0, 0.1759], ["C", 0.6667, 0.3333, 0.1759], ["C", 0.8333, 0.6667, 0.1759], ["C", 0.8333, 0.1667, 0.1759], ["Si", 1.0, 0.5, 0.2166], ["Si", 0.1667, 0.8333, 0.2166], ["Si", 0.0, 0.0, 0.2166], ["Si", 0.1667, 0.3333, 0.2166], ["Si", 0.3333, 0.6667, 0.2166], ["Si", 0.3333, 0.1667, 0.2166], ["Si", 0.5, 0.5, 0.2166], ["Si", 0.6667, 0.8333, 0.2166], ["Si", 0.5, 1.0, 0.2166], ["Si", 0.6667, 0.3333, 0.2166], ["Si", 0.8333, 0.6667, 0.2166], ["Si", 0.8333, 0.1667, 0.2166], ["C", 0.1667, 0.6667, 0.2302], ["C", 0.3333, 0.0, 0.2302], ["C", 0.1667, 0.1667, 0.2302], ["C", 0.3333, 0.5, 0.2302], ["C", 0.5, 0.8333, 0.2302], ["C", 0.5, 0.3333, 0.2302], ["C", 0.6667, 0.6667, 0.2302], ["C", 0.8333, 0.0, 0.2302], ["C", 0.6667, 0.1667, 0.2302], ["C", 0.8333, 0.5, 0.2302], ["C", 0.0, 0.8333, 0.2302], ["C", 0.0, 0.3333, 0.2302], ["H", 0.1667, 0.6667, 0.2532], ["H", 0.3333, 0.0, 0.2532], ["H", 0.1667, 0.1667, 0.2532], ["H", 0.3333, 0.5, 0.2532], ["H", 0.5, 0.8333, 0.2532], ["H", 0.5, 0.3333, 0.2532], ["H", 0.6667, 0.6667, 0.2532], ["H", 0.8333, 0.0, 0.2532], ["H", 0.6667, 0.1667, 0.2532], ["H", 0.8333, 0.5, 0.2532], ["H", 0.0, 0.8333, 0.2532], ["H", 0.0, 0.3333, 0.2532], ["Si", 0.317, 0.6852, 0.6619], ["Si", 0.6239, 0.9714, 0.8994], ["Al", 0.979, 0.1928, 0.9001], ["N", 0.0681, 0.6284, 0.7859], ["Si", 0.7903, 0.7252, 0.846], ["N", 0.4451, 0.6301, 0.7266], ["N", 0.6332, 0.1312, 0.6765], ["N", 0.7943, 0.1323, 0.6259], ["N", 0.5261, 0.1552, 0.8197], ["Si", 0.9464, 0.3428, 0.8399], ["N", 0.5949, 0.7286, 0.7734], ["Si", 0.7594, 0.2223, 0.9427], ["Si", 0.0864, 0.0317, 0.7831], ["O", 0.4336, 0.2003, 0.7727], ["N", 0.18, 0.5286, 0.9155], ["N", 0.1641, 0.2103, 0.7705], ["N", 0.0795, 0.9243, 0.7526], ["N", 0.211, 0.7907, 0.8919], ["Si", 0.2043, 0.0281, 0.6902], ["N", 0.3193, 0.0822, 0.7223], ["O", 0.3368, 0.5026, 0.7907], ["Al", 0.0019, 0.8368, 0.9504], ["Si", 0.9732, 0.4854, 0.76], ["Al", 0.8039, 0.0241, 0.8494], ["N", 0.3574, 0.09, 0.9166], ["Al", 0.6138, 0.3565, 0.7579], ["N", 0.8631, 0.657, 0.6274], ["Si", 0.622, 0.7883, 0.7387], ["N", 0.4861, 0.8203, 0.9145], ["N", 0.4727, 0.4624, 0.6262], ["Si", 0.0958, 0.4262, 0.9446], ["Si", 0.4971, 0.7178, 0.9405], ["Si", 0.9268, 0.9409, 0.7434], ["N", 0.1543, 0.3316, 0.9646], ["O", 0.7798, 0.8096, 0.7288], ["O", 0.9907, 0.072, 0.8465], ["O", 0.3592, 0.6578, 0.9637], ["O", 0.8058, 0.0272, 0.8912], ["N", 0.5416, 0.5993, 0.9198], ["N", 0.0844, 0.8487, 0.6838], ["N", 0.3431, 0.7378, 0.82], ["N", 0.314, 0.9221, 0.779], ["O", 0.8015, 0.6742, 0.8112], ["N", 0.6753, 0.5695, 0.8655], ["N", 0.3421, 0.1966, 0.9654], ["Si", 0.2422, 0.7564, 0.7948], ["Al", 0.4649, 0.3181, 0.6502], ["N", 0.1662, 0.3672, 0.6283], ["N", 0.8358, 0.4845, 0.6751], ["Al", 0.5112, 0.7965, 0.8441], ["N", 0.2475, 0.3375, 0.7213], ["N", 0.7088, 0.8283, 0.836], ["Al", 0.2913, 0.5495, 0.8299], ["O", 0.4705, 0.3958, 0.6852], ["Si", 0.825, 0.4934, 0.6408], ["Si", 0.9692, 0.1176, 0.6888], ["Si", 0.2398, 0.9227, 0.7445], ["N", 0.5822, 0.915, 0.7277], ["Al", 0.0548, 0.4142, 0.6551], ["Si", 0.4052, 0.7872, 0.717], ["O", 0.3524, 0.1721, 0.6206], ["Si", 0.0961, 0.0024, 0.8454], ["N", 0.8077, 0.9822, 0.675], ["Al", 0.1472, 0.3575, 0.7895], ["O", 0.0223, 0.0091, 0.9651], ["O", 0.9917, 0.2751, 0.6802], ["O", 0.9784, 0.3268, 0.874], ["N", 0.3545, 0.6587, 0.6272], ["Al", 0.6024, 0.1411, 0.8537], ["Al", 0.0098, 0.8328, 0.6459], ["Si", 0.2863, 0.1851, 0.8952], ["Si", 0.0905, 0.2621, 0.7401], ["N", 0.9136, 0.5654, 0.8892], ["N", 0.8507, 0.4467, 0.8356], ["Al", 0.8917, 0.5712, 0.8046], ["N", 0.963, 0.97, 0.6271], ["N", 0.6483, 0.7912, 0.9617], ["Si", 0.667, 0.1656, 0.6421], ["Al", 0.6959, 0.6668, 0.9434], ["N", 0.1869, 0.8756, 0.626], ["Al", 0.7198, 0.2735, 0.8084], ["N", 0.5755, 0.9662, 0.8644], ["O", 0.6705, 0.8441, 0.6246], ["O", 0.7984, 0.1382, 0.9675], ["N", 0.6468, 0.3052, 0.7225], ["N", 0.9609, 0.099, 0.7257], ["Si", 0.4614, 0.5598, 0.7644], ["Al", 0.6367, 0.9697, 0.6889], ["Si", 0.2199, 0.9018, 0.9212], ["O", 0.2341, 0.0831, 0.8666], ["Si", 0.0307, 0.7515, 0.8862], ["Si", 0.3403, 0.4938, 0.6365], ["N", 0.042, 0.8651, 0.9131], ["Al", 0.3332, 0.2547, 0.7466], ["N", 0.8412, 0.6737, 0.9624], ["N", 0.9494, 0.5414, 0.7271], ["N", 0.9768, 0.8144, 0.8552], ["N", 0.2492, 0.7837, 0.7271], ["N", 0.7961, 0.1802, 0.831], ["N", 0.9017, 0.9604, 0.7803], ["Si", 0.3741, 0.0825, 0.7996], ["Al", 0.0866, 0.683, 0.6997], ["Si", 0.3861, 0.4674, 0.7029], ["N", 0.1432, 0.1889, 0.9109], ["N", 0.6648, 0.3258, 0.6283], ["N", 0.1453, 0.5979, 0.6719], ["O", 0.4731, 0.0185, 0.9651], ["N", 0.6497, 0.2893, 0.9583], ["N", 0.7911, 0.4106, 0.7782], ["Al", 0.3108, 0.6903, 0.8962], ["O", 0.6498, 0.1088, 0.919], ["Al", 0.1732, 0.1833, 0.9492], ["O", 0.1172, 0.1116, 0.6803], ["Si", 0.8161, 0.9816, 0.639], ["Si", 0.5047, 0.531, 0.8841], ["Al", 0.7496, 0.8072, 0.7968], ["Si", 0.7649, 0.464, 0.8677], ["Si", 0.4586, 0.1522, 0.9487], ["N", 0.5027, 0.4392, 0.7523], ["O", 0.4937, 0.0314, 0.624], ["O", 0.957, 0.4613, 0.6256], ["N", 0.4132, 0.6112, 0.8642], ["Si", 0.3366, 0.0241, 0.637], ["O", 0.3515, 0.534, 0.6719], ["N", 0.1784, 0.852, 0.959], ["N", 0.9278, 0.3078, 0.9264], ["Si", 0.801, 0.43, 0.708], ["N", 0.0436, 0.3718, 0.7589], ["O", 0.4116, 0.3527, 0.8858], ["O", 0.0268, 0.5002, 0.9661], ["Al", 0.5061, 0.1623, 0.6998], ["N", 0.4418, 0.8214, 0.6808], ["O", 0.6602, 0.2955, 0.876], ["N", 0.1893, 0.0355, 0.8121], ["N", 0.3677, 0.1118, 0.6687], ["Al", 0.9994, 0.4627, 0.8998], ["N", 0.108, 0.4027, 0.8243]]}, "definitions": "The barrier for holes is the channel's valence edge less the insulator's, and that for electrons is the insulator's conduction edge less the channel's. By our own rule, the glass's valence edge passes over one filled level for every 20 anions, which in oxides usually puts it 0.2 to 0.7 eV under the highest, and with nitrogen can put it further. Its conduction edge passes over up to as many empty levels that are spread over fewer than ten atoms.", "run_times": ["r²SCAN and HSE06 on the channel's crystal (8 atoms): 8 s on 16 vCPUs (Intel Xeon).", "melt, quench and vibrations of the glass with PET-MAD, 6 runs (133 atoms): 3,503 to 4,142 s each on 4 vCPUs (AMD EPYC).", "r²SCAN relaxation of the glass in the DFT code, 5 runs (133 atoms): 135 to 203 s each on 16 vCPUs (Intel Xeon).", "levels of the glass in the DFT code, once with HSE06 and twice with dielectric-dependent PBE0, 5 runs (133 atoms): 244 to 558 s each on 16 vCPUs (Intel Xeon).", "r²SCAN relaxation of the glass in the DFT code, with no result: 449 s on 16 vCPUs (Intel Xeon).", "melt and quench of the insulator on the channel with PET-MAD, 10 runs (305 atoms): 1,590 to 4,075 s each on 16 vCPUs (AMD EPYC).", "r²SCAN relaxation of the stack in the DFT code, 10 runs (401 atoms): 188 to 336 s each on 16 vCPUs (Intel Xeon)."]}